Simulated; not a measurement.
{"formula": "Mn3Te4", "space_group": "C2/m", "property": "band gap", "method": {"name": "HSE06, without phonons or spin–orbit coupling", "program": "dft", "known_error": "In our tests HSE06 left no gap in two magnets that are measured to have one of about 1 eV or more."}, "notes": ["The calculation keeps the crystal's symmetry, so it could miss a gap that needs orbitals or charges to order, or atoms to pair.", "The remaining notes are on the crystal's structure and ground state.", "r²SCAN can give a metal moments that are too large, or that the real one lacks, and can choose the wrong order.", "r²SCAN's large moments on Mn made several metals' volumes over 5% too large in our tests."], "caution": "The crystal's structure or ground state is in some doubt; see the notes after the results.", "structure": {"cell": {"a": 14.723, "b": 4.103, "c": 7.055, "beta": 120.27}, "sites": [["Mn", "2a", 0, 0, 0], ["Mn", "4i", 0.2626, 0, 0.2422], ["Te", "4i", 0.1168, 0, 0.7866], ["Te", "4i", 0.365, 0, 0.7072]], "relaxed_in": "r²SCAN", "starting_structure": "a calculated one from the Open Quantum Materials Database"}, "values": {"band_gap_eV": 0.0}, "ground_state": {"method": "r²SCAN", "program": "dft", "energy_above_hull_meV_per_atom": 46, "band_gap_eV": 0.0, "band_gap_with_spin_orbit_eV": 0.0, "magnetic_order": "ferromagnetic", "kind_of_order_is_decided_in_this_method": false}, "notes_on_the_results": {"notes": ["It isn't counted as a half-metal in HSE06: the minority spin has a gap of 0.93 eV, but the Fermi level lies at or beyond its lower edge.", "The remaining notes are on the crystal's structure and ground state.", "The magnetic order is undecided, since the lowest states are too close to rank with confidence."]}, "run_times": {"this_property": ["HSE06 single point with band energies, 2 runs (7 atoms, 108 k-points, bands at 10 k-points, spin-polarised): 45 to 65 s each on 16 vCPUs (AMD EPYC).", "PBEsol+U single point, 2 runs (7 atoms, 16 k-points, spin-polarised): 6 to 7 s each on 4 vCPUs (AMD EPYC).", "PBEsol+U search for the lowest filling of the orbitals (7 atoms, 16 k-points, spin-polarised, light settings): 22 s on 4 vCPUs (AMD EPYC).", "Together these used 32 vCPU-minutes."]}}